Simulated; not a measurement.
{"formula": "C14H8Cu2N6O", "space_group": "C2/c", "property": "point defect", "of": {"defect": "H vacancy", "site": ["H", "8f", 0.0862, 0.1511, 0.4526]}, "method": {"name": "r²SCAN+rVV10 supercell at one k-point, searched from several starting structures in PBEsol, corrected for its size, and set against HSE06's band edges", "program": "VASP 6.6.1, with our DFT code for the band edges and the permittivity, and pydefect 0.10.1 for the correction"}, "notes": ["The remaining notes are on the crystal's structure and ground state.", "r²SCAN+rVV10 puts Cu's and Ag's filled d levels too high, so such a compound's gap is typically 0.6 to 1.1 eV too narrow, and can close."], "caution": "Some of these results are doubtful; see the notes after them.", "values": {"stable_charges": null, "transition_levels": null, "formation_energy_with_fermi_level_at_valence_band_top_eV": null, "formation_energy_with_fermi_level_in_mid_gap_eV": null}, "structure": {"cell": {"a": 9.617, "b": 15.542, "c": 9.269, "beta": 108.59}, "sites": [["Cu", "8f", 0.2116, 0.0508, 0.1653], ["C", "8f", 0.0065, 0.2029, 0.4224], ["C", "8f", 0.0482, 0.289, 0.4387], ["C", "8f", 0.0583, 0.3527, 0.1047], ["C", "8f", 0.1155, 0.2908, 0.7831], ["C", "8f", 0.2055, 0.004, 0.4858], ["C", "8f", 0.2043, 0.3282, 0.1619], ["C", "8f", 0.2361, 0.2408, 0.1701], ["O", "4e", 0, 0.7636, 0.25], ["N", "8f", 0.0754, 0.3713, 0.7713], ["N", "8f", 0.1337, 0.1781, 0.1306], ["N", "8f", 0.2067, 0.026, 0.3654], ["H", "8f", 0.0287, 0.4203, 0.0939], ["H", "8f", 0.0862, 0.1511, 0.4526], ["H", "8f", 0.163, 0.3066, 0.4843], ["H", "8f", 0.209, 0.1244, 0.8036]], "relaxed_in": "r²SCAN+rVV10", "starting_structure": "a measured one from the Crystallography Open Database"}, "ground_state": {"method": "r²SCAN+rVV10", "program": "our DFT code", "energy_above_hull_meV_per_atom": 292, "magnetic_order": "none"}, "notes_on_the_results": {"notes": ["Charges from +3 to −1 were calculated, in a supercell of 124 atoms whose images lie 9.6 Å apart. There, at one mean-value k-point, away from Γ, VASP relaxed eleven defect structures with PBEsol, and then, with r²SCAN+rVV10, the best at each charge that the defect held. A relaxation stops, often at its first step in the second functional, once it is predicted to gain under 4 meV more in the first or 8 meV in the second, and that gain is counted. One that runs out of steps may have up to 50 meV left. The size correction (after Kumagai and Oba) uses a static permittivity of 3.7 to 4.9 by axis. Of three sites it is on the one that is lowest at a charge of +1, by 0.11 and 0.42 eV in PBEsol. Its other charges were started only there, and on another site its levels may differ. Of the four sites that H has, only three were calculated.", "The band edges are HSE06's, by our DFT code, 1.8 eV apart. Aligned by the mean electrostatic potential, HSE06's valence-band top lies 0.73 eV below r²SCAN+rVV10's, and its conduction-band bottom 0.31 eV above r²SCAN+rVV10's, whose gap is 0.81 eV with the supercell's settings. Unless it is said below, a deep level stays put while those edges move, so its depth changes by that edge's shift.", "The defect's levels aren't settled, since at a charge of +2 a run didn't finish or didn't settle, and at a charge of +3 the whole cell rearranged. Started from the same rearrangement, the perfect supercell gains nothing that matters in PBEsol, so the rearrangement is the defect's own, and reaches too far for this cell.", "The study goes on without counting those runs of the defect, so none of the numbers below is settled. That leaves no calculated state at a charge of +3 and +2, though one there may be stable. It may lie far lower, so any formation energy below may be far too high, and any charge beyond those that were calculated is a guess. The states that are counted give no level in the gap.", "At a charge of 0, with one unpaired electron and 66% of the atoms' spin on one C, its nearest C (at first 1.08 Å away) moves about 0.05 Å outwards.", "Formation energy, not settled: 1.94 eV with the Fermi level in mid-gap (1.94 eV at the valence-band top and 1.94 eV at the conduction-band bottom), with a chemical potential, counted from the element at 0 K, of −0.58 eV for H, in equilibrium with elemental C and solid C₃H₆N₆. By these energies the crystal can't form from H₂, N₂ and O₂ at 1000 K and 1 bar (−0.71 eV for H, −1.03 eV for N and −1.10 eV for O), so, of the growths that its competing phases allow, the one that needs the least of those gases is taken, whether or not it is the best. Under the conditions that favour it least, it costs 0.13 eV more. These energies put the crystal 292 meV per atom above its competing phases of other formulas, so it is taken as level with them, which narrows the chemical potentials' range or fixes them.", "At a charge of +3 and +2 at least one starting structure didn't settle, or rearranged the whole cell, and is left out.", "The remaining notes are on the crystal's structure and ground state.", "Its volume ends 5% smaller than in the measured structure from which it began. The calculation leaves out thermal and zero-point expansion."], "on_the_method": {"known_error": "This sort of defect wasn't checked systematically, but donors' levels deeper than 0.1 eV were 0.4 eV from measured ones on average, and anion vacancies' 0.6 eV; formation energies were 0.5 eV off for Schottky and Frenkel pairs, nearly all in halides, and a like calculation of neutral oxygen vacancies was 0.8 eV off."}}, "run_times": {"this_property": ["Our DFT code, r²SCAN single point, 2 runs (62 atoms): 11 s (18 k-points) and 20 s (4×4×4 k-mesh) on 16 vCPUs (AMD EPYC).", "Our DFT code, r²SCAN single point with band energies, 4 runs (62 atoms): from 13 s (30 k-points, bands at 4 k-points) to 33 s (32 k-points, bands at 78 k-points) on 16 vCPUs (AMD EPYC), summing to 87 s.", "Our DFT code, HSE06 single point with band energies (62 atoms, 3×3×3 k-mesh, bands at 4 k-points): 6.1 min on 32 vCPUs (Intel Xeon).", "Our DFT code, r²SCAN DFPT Γ-point phonons, permittivity and Born charges with their ground state (62 atoms, 32 k-points, further k-points of its own for the field's response): 7.9 min on 16 vCPUs (Intel Xeon).", "pydefect, finite-size charge corrections, 9 runs: 2 to 3 s each on 4 vCPUs (AMD EPYC), summing to 23 s.", "Its runs, timed or not, include those on the perfect crystal, and any on an element, but not those behind its hull of competing phases."]}}